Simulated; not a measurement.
{"formula": "C8H20N2O9", "space_group": "C2/c", "property": "Bader charges", "method": {"name": "r²SCAN+rVV10, with Bader's analysis of the density", "program": "our DFT code", "known_error": "In our tests on over 100 crystals, our DFT code's and VASP's mean charges of an element differed by 0.01 e in the median, and by about 0.3 e at most, in perchlorates, where our DFT code's match a calculation with all the electrons."}, "notes": ["Sites are numbered by element in the order of the structure's list, and are given only where an element's atoms differ by 0.05 e or more.", "A Bader charge is not an oxidation state: in a salt it's usually smaller, and in an alloy it also counts how the atoms share the space.", "Our own script averages the atoms' charges, and gives any maximum of the density on a bond between two like atoms of a non-metal or metalloid to those atoms.", "The remaining notes are on the crystal's structure and ground state.", "In a crystal of molecules, the gap in r²SCAN+rVV10 was typically 35 to 45% narrower than by G₀W₀ in our tests."], "structure": {"cell": {"a": 17.53, "b": 5.638, "c": 14.059, "beta": 102.13}, "sites": [["C", "8f", 0.08, 0.0141, 0.0838], ["C", "8f", 0.0862, 0.2369, 0.5416], ["C", "8f", 0.179, 0.3281, 0.8478], ["C", "8f", 0.2282, 0.1064, 0.8709], ["H", "8f", 0.0286, 0.263, 0.2144], ["H", "8f", 0.0604, 0.4197, 0.8165], ["H", "8f", 0.0762, 0.4319, 0.0697], ["H", "8f", 0.0807, 0.1537, 0.7755], ["H", "8f", 0.0837, 0.1931, 0.8963], ["H", "8f", 0.1871, 0.4119, 0.7806], ["H", "8f", 0.1916, 0.4586, 0.9061], ["H", "8f", 0.213, -0.0235, 0.8123], ["H", "8f", 0.2184, 0.0233, 0.9375], ["H", "8f", 0.2101, 0.3499, 0.1194], ["O", "4e", 0, 0.3687, 0.25], ["O", "8f", 0.0764, 0.0338, 0.1711], ["O", "8f", 0.0744, 0.4052, 0.6016], ["O", "8f", 0.0795, 0.1826, 0.0249], ["O", "8f", 0.1007, 0.2664, 0.4617], ["N", "8f", 0.0948, 0.2685, 0.8337]], "relaxed_in": "r²SCAN+rVV10", "starting_structure": "a measured one from the Crystallography Open Database"}, "values": {"mean_charges_e": {"C": 0.94, "H": 0.3, "O": -1.25, "N": -1.17}, "charges_of_unlike_sites_e": {"C1": 1.77, "C2": 1.71, "C3": 0.32, "C4": -0.02, "H1": 0.64, "H2": 0.53, "H3": 0.66, "H4": 0.5, "H5": 0.51, "H6": 0.04, "H7": 0.07, "H8": 0.02, "H9": 0.03, "H10": 0.03}, "mean_basin_volumes_Å3": {"C": 7.2, "H": 4.5, "O": 16.8, "N": 12.9}}, "ground_state": {"method": "r²SCAN+rVV10", "program": "our DFT code", "energy_above_hull_meV_per_atom": 104, "magnetic_order": "none"}, "notes_on_the_results": {"notes": ["The basins leave out 4% of the cell, where the density is under 0.001 electrons per bohr³."]}, "run_times": {"this_property": ["Our DFT code, r²SCAN+rVV10 single point with Bader charges (78 atoms, 81 k-points): 37 s on 16 vCPUs (AMD EPYC)."]}}